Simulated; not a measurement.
{"formula": "MgMoO4", "space_group": "P2/c", "property": "the electronic and static permittivities, Born charges and optical vibrations at Γ", "method": {"name": "the dielectric response, starting from the crystal as relaxed in HSE06+D3", "program": "our DFT code", "run_in": "HSE06+D3", "as_run": ["Our DFT code calculated the response to a field and the vibrations at Γ by perturbation theory in HSE06+D3, for the relaxed crystal. The force constants come from a coarser k-mesh than usual, and are corrected by the change that r²SCAN shows between the two."], "by_quantity": ["birefringence: HSE06+D3, of the electrons alone, at long wavelengths; in size", "refractive index: HSE06+D3, of the electrons alone, at long wavelengths"], "in_general": "Perturbation theory gives the electronic permittivity and, except in most magnets, the Born charges. Where it can't take the ground state's functional, another stands in. Harmonic vibrations give the ions' part. Against measurements, r²SCAN's electronic permittivity was typically 5% off (HSE06's 2%), at worst 31% high or 66% low, and the top frequency 3%. Across 120 crystals, r²SCAN's static permittivity was typically 4% off below 20, and 21% above. Our DFT code gives the electrons' response and force constants. A repeat uses VASP. Our own scripts take slopes where runs give only forces or Berry phases, impose symmetry and sum rules, find the modes, and apply Gonze and Lee's formulas.", "caveats": ["This is the dense wolframite form. The usual form is in C2/m, and is calculated apart."]}, "notes": ["Our DFT code calculated the response to a field and the vibrations at Γ by perturbation theory in HSE06+D3, for the relaxed crystal. The force constants come from a coarser k-mesh than usual, and are corrected by the change that r²SCAN shows between the two."], "values": {"electronic_permittivity": 4.22, "static_permittivity": 14.0, "refractive_index": 2.054, "birefringence": 0.223, "lowest_optical_vibration_at_Γ_in_cm⁻¹": 116, "highest_vibration_at_Γ_without_the_longitudinal_shift_in_cm⁻¹": 947, "highest_vibration_at_Γ_with_the_longitudinal_shift_in_cm⁻¹": 968}, "structure": {"cell": {"a": 4.65, "b": 5.638, "c": 4.843, "beta": 90.03}, "sites": [["Mg", "2e", 0, 0.1779, 0.25], ["Mo", "2f", 0.5, 0.6892, 0.25], ["O", "4g", 0.2448, 0.1214, 0.598], ["O", "4g", 0.2833, 0.394, 0.0587]], "relaxed_in": "HSE06+D3", "starting_structure": "a calculated one from the Materials Cloud three-dimensional crystals database, as copied in the data set Massive Atomic Diversity"}, "notes_on_the_results": {"notes": ["Electronic permittivity ε∞, with the ions held: 4.05 along b, and from 3.84 to 4.76 in the plane of a and c, with a mean of 4.22. Well below the gap and above the vibrations, the mean gives a refractive index of 2.054, and the birefringence is 0.223.", "Born charges in e, as means over directions: Mg +2.67 (principal values +2.38, +2.44 and +3.19), Mo +5.76 (principal values +4.49, +5.49 and +7.31), O1 −2.03 (principal values −3.87, −1.24 and −1.00), O2 −2.18 (principal values −3.78, −1.80 and −0.96).", "Static permittivity, with the ions free and the cell held: 10.9 along b, and from 12.2 to 18.9 in the plane of a and c, with a mean of 14.0. Of the 9.81 that the ions add to the mean, 2.71 comes from the vibration at 252 cm⁻¹ (kinetic energy 78% O and 19% Mo), 1.19 from that at 600 cm⁻¹ (82% O and 18% Mo) and 0.93 from that at 185 cm⁻¹ (75% O and 22% Mg). The polar vibrations' mean frequency, weighted by what each adds and taken over inverse squares, is 295 cm⁻¹.", "Optical vibrations at Γ, without the longitudinal shift, run from 116 to 947 cm⁻¹, and number 33. The lowest one's kinetic energy is 79% Mo and 15% O, and the highest one's 92% O. With the field that a long polar wave brings, the highest frequency in any direction is 968 cm⁻¹, and that vibration's kinetic energy is 79% O and 19% Mo."]}, "run_times": {"this_calculation": ["Our DFT code, HSE06+D3 DFPT Γ-point phonons with their ground state (12 atoms, 36 k-points): 1.8 min on 16 vCPUs (AMD EPYC).", "Our DFT code, r²SCAN DFPT Γ-point phonons with their ground state, 2 runs (12 atoms): 6 s (36 k-points) and 9 s (72 k-points) on 16 vCPUs (AMD EPYC).", "Our DFT code, HSE06 single point (12 atoms, 24 k-points): 7 s on 16 vCPUs (Intel Xeon).", "Our DFT code, HSE06 DFPT permittivity and Born charges with their ground state (12 atoms, 24 k-points, 32-point k-mesh for the field's response in a reduced basis, 288-point k-mesh for the sum of the electric susceptibility, 3×3×3 k-mesh for the exact exchange in that response): 25 min on 16 vCPUs (Intel Xeon).", "Together these used 7.3 vCPU-hours."]}}